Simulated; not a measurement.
{"formula": "Bi2Mo3O12", "space_group": "P2_1/c", "property": "point defect", "of": {"defect": "Sn on Bi's site", "site": ["Bi", "4e", 0.09, 0.1294, 0.4181]}, "method": {"name": "r²SCAN supercell at one k-point, searched from several starting structures in PBEsol, relaxed in VASP, given its energies by single points in our DFT code, corrected for its size, and set against HSE06's band edges", "program": "VASP 6.6.1 for the supercells' structures, with our DFT code for their energies, our DFT code for the band edges and the permittivity, and pydefect 0.10.1 for the correction", "known_error": "Twenty donors' levels were 0.15 eV from measured ones on average, but the seven deeper than 0.1 eV were 0.4 off and the worst 1.4; formation energies were 0.5 eV off for Schottky and Frenkel pairs, nearly all in halides, and a like calculation of neutral oxygen vacancies was 0.8 eV off. All those tests but the oxygen vacancies' had VASP's energies for the supercells, and not our DFT code's. The cells weren't relaxed again in our DFT code, which would usually change the energies only slightly. A capture's relaxation and emission peak are more sensitive to that."}, "notes": ["Only the nearest neighbours are listed, so longer bonds may be left out. In such a compound of Bi and Mo, HSE06's gap may be too wide as well as too narrow, and the levels' depths err with it. The edges' error also passes into the formation energies of charged states, and of those with a shallow or localised carrier.", "The remaining notes are on the crystal's structure and ground state.", "With spin–orbit coupling a gap in r²SCAN is usually too narrow, so it needn't be nearer the real one than the gap without."], "caution": "Some of these results are doubtful; see the notes after them.", "values": {"host_band_gap_eV": 3.68, "stable_charges": [1, -1], "transition_levels": [{"charges": "+1/-1", "above_valence_band_eV": 2.13, "below_conduction_band_eV": 1.55}], "formation_energy_with_fermi_level_at_valence_band_top_eV": {"+1": -0.46, "0": 1.87, "-1": 3.81}, "formation_energy_with_fermi_level_in_mid_gap_eV": 1.38, "growth_for_these_energies": {"favours_the_defect": "most", "chemical_potentials_from_elements_at_0_K_eV": {"Sn": -2.43, "Bi": -1.36}, "in_equilibrium_with": ["solid Bi₂Mo₂O₉ from the Materials Project", "solid Mo₄O₁₁ from OQMD", "solid SnO₂ from the Materials Project"]}, "capture_of_a_carrier": {"charge_before": -1, "captures": "hole", "zero_phonon_line_eV": 1.93, "relaxation_energy_eV": 0.8, "mean_phonon_energy_meV": 59, "huang_rhys_factor": 13.5, "classical_barrier_to_nonradiative_capture_eV": 0.41, "emission_peak_if_radiative_eV": 1.14, "emission_width_at_300_K_eV": 0.57}}, "structure": {"cell": {"a": 7.709, "b": 11.463, "c": 11.951, "beta": 114.61}, "sites": [["Bi", "4e", 0.09, 0.1294, 0.4181], ["Bi", "4e", 0.2634, 0.6329, 0.7562], ["Mo", "4e", 0.0435, 0.6139, 0.4191], ["Mo", "4e", 0.2601, 0.1321, 0.8006], ["Mo", "4e", 0.4241, 0.6501, 0.1073], ["O", "4e", 0.0444, 0.2087, 0.8007], ["O", "4e", 0.0606, 0.0542, 0.2394], ["O", "4e", 0.1276, 0.2108, 0.0783], ["O", "4e", 0.1345, 0.5493, 0.5777], ["O", "4e", 0.1564, 0.0584, 0.6603], ["O", "4e", 0.2219, 0.6962, 0.1489], ["O", "4e", 0.2319, 0.7043, 0.4328], ["O", "4e", 0.2962, 0.5606, 0.9791], ["O", "4e", 0.3035, 0.0289, 0.9111], ["O", "4e", 0.3754, 0.2069, 0.4284], ["O", "4e", 0.4568, 0.0503, 0.2799], ["O", "4e", 0.4881, 0.185, 0.7973]], "relaxed_in": "r²SCAN", "starting_structure": "a calculated one from the Materials Project"}, "ground_state": {"method": "r²SCAN", "program": "our DFT code", "energy_above_hull_meV_per_atom": 0, "magnetic_order": "none"}, "notes_on_the_results": {"notes": ["Charges from +1 to −1 were calculated, in a supercell of 136 atoms whose images lie 12.0 Å apart. There, at one mean-value k-point, away from Γ, VASP relaxed eight defect structures with PBEsol, and then, with r²SCAN, the best at each charge that the defect held. A relaxation stops, often at its first step in the second functional, once it is predicted to gain under 4 meV more in the first or 8 meV in the second, and that gain is counted. One that runs out of steps may have up to 50 meV left. The size correction (after Kumagai and Oba) uses a static permittivity of 18 to 37 by axis. Of two sites it is on the one that is lowest at a charge of −1, by 0.05 eV in PBEsol. Its other charges were started only there, and on another site its levels may differ.", "Aligned by the mean electrostatic potential, HSE06's valence-band top lies 0.47 eV below r²SCAN's, and its conduction-band bottom 0.30 eV above r²SCAN's, whose gap is 2.91 eV with the supercell's settings. These values leave out spin–orbit coupling, which narrows the ground state's gap by 0.17 eV. Unless it is said below, a deep level stays put while those edges move, so its depth changes by that edge's shift.", "The formation energies and levels are from single points in our DFT code with r²SCAN, at the same k-point, on the structures that VASP relaxed: the perfect cell's and the defect's at charges of +1, 0 and −1. The elements' energies are our DFT code's too, as the chemical potentials are. The structures, the spins, the orbitals that decide which states count and the relaxation that follows a capture are VASP's. So are r²SCAN's own gap and band edges above.", "The level (+1/−1) takes more than one electron at once (negative U), and there the charge 0 lies 0.20 eV higher.", "At a charge of −1, it has 6 O at 2.23 to 2.73 Å, where Bi had 6 O at 2.23 to 2.61 Å. At a charge of +1, it has 7 O at 2.08 to 2.81 Å, where Bi had 6 O at 2.23 to 2.61 Å, and lies 0.4 Å off the site, and 2 O atoms have moved 0.7 to 0.9 Å towards the defect's site.", "At a charge of −1 the defect can capture a hole from the valence-band top, which frees 1.93 eV. The atoms then move, by 3.6 amu^½ Å in mass-weighted distance, and give 0.80 eV to phonons, so the emission peaks at 1.14 eV. Of that relaxation, 0.23 eV is the correction for the cell's size, mostly for the ions' polarisation beyond it. The motion and its forces are only those within the cell. By the forces that set off that motion, the phonons' mean energy is 59 meV, and so the Huang–Rhys factor is 14. That makes the band 0.51 eV wide at half its height in the cold, and 0.57 eV at 300 K. The two states' parabolas cross 0.41 eV up, which is the classical barrier to capture without light. Any error in HSE06's gap passes into these energies. This capture is at the level (0/−1), 1.93 eV above the valence-band top and 1.75 eV below the conduction-band bottom. That isn't among the levels above, since the state at a charge of 0 misses being stable by 0.20 eV where it comes nearest. In that state, with one unpaired electron and 43% of the atoms' spin on one Sn, it has 6 O at 2.13 to 2.78 Å, where Bi had 6 O at 2.23 to 2.61 Å. Stiff modes rule the phonons' mean energy, so the Huang–Rhys factor is a lower bound. In our tests in GaN, this method's emission peaks were 0.15 to 0.9 eV too low.", "O₂ is taken as no richer than at 1000 K and 1 bar, and all else is at 0 K. With the Fermi level less than 0.46 eV above the valence-band top its energy is below zero, so it would form until it had pushed the Fermi level back.", "Another form of this crystal is 1 meV per atom lower, so this one may be unstable to a distortion that this supercell can't hold.", "The remaining notes are on the crystal's structure and ground state.", "The ground state's band edges weren't searched for again with spin–orbit coupling, so its gap with that may be too wide.", "Without spin–orbit coupling, a wide gap in r²SCAN of an oxide of Bi is typically within about 10% of the measured edge of absorption."]}, "run_times": {"this_property": ["Our DFT code, r²SCAN single point (68 atoms, 12 k-points): 19 s on 16 vCPUs (AMD EPYC).", "Our DFT code, r²SCAN single point, 4 runs (136 atoms, 1 k-point): from 36 s to 5.3 min (charged cell) on 4 vCPUs (Intel Xeon), summing to 11 min.", "Our DFT code, HSE06 single point with band energies (68 atoms, 6 k-points, bands at 3 k-points): 7.0 min on 32 vCPUs (AMD EPYC).", "Our DFT code, r²SCAN single point with band energies (68 atoms, 24 k-points, bands at 4 k-points): 31 s on 16 vCPUs (AMD EPYC).", "Our DFT code, r²SCAN DFPT Γ-point phonons, permittivity and Born charges with their ground state (68 atoms, 20 k-points, further k-points of its own for the field's response): 13 min on 16 vCPUs (AMD EPYC).", "pydefect, finite-size charge corrections, 8 runs: 2 to 4 s each on 4 vCPUs (AMD EPYC), summing to 24 s.", "Its runs, timed or not, include those on the perfect crystal, and any on an element, but not those behind its hull of competing phases."]}}